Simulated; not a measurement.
{"formula": "Sr3Tc2O7", "space_group": "I4/mmm", "property": "refractive index and optical absorption", "method": {"name": "r²SCAN by independent particles, moved to HSE06's gap, without excitons, local fields, phonons or spin–orbit coupling", "program": "dft", "known_error": "We have no test on magnets, and in our tests on 54 other crystals with direct gaps over 1.2 eV, it missed the refractive index measured below the gap by 3% on average."}, "notes": ["In a magnet one shift for all transitions is crude, and those within an ion's own shell, which colour many such crystals, are missing.", "The onsets share the error of HSE06's gap. In our one test on a magnet of a 4d or 5d metal HSE06's gap was about 2 eV wider than the measured one, and in 44 magnetic insulators of 3d metals it missed by 0.7 eV on average.", "The remaining notes are on the crystal's structure and ground state.", "r²SCAN can choose the wrong magnetic order, or give one to a crystal that really has none."], "caution": "The crystal's structure or ground state is in some doubt; see the notes after the results.", "structure": {"cell": {"a": 3.945, "c": 20.561}, "sites": [["Sr", "2a", 0, 0, 0], ["Sr", "4e", 0, 0, 0.1852], ["Tc", "4e", 0, 0, 0.4018], ["O", "2b", 0, 0, 0.5], ["O", "4e", 0, 0, 0.3037], ["O", "8g", 0, 0.5, 0.0973]], "relaxed_in": "r²SCAN", "starting_structure": "a calculated one from the Alexandria database"}, "values": {"refractive_index_at_long_wavelengths": 2.33, "electronic_permittivity": 5.43, "refractive_index_at_589_nm": 2.5, "refractive_index_at_589_nm_by_polarisation": {"across c": 2.56, "along c": 2.37}, "birefringence_at_long_wavelengths": 0.117, "birefringence_at_589_nm": 0.193, "abbe_number": 8.6, "onset_of_direct_absorption_at_1_per_μm_eV": 3.27, "onset_above_band_gap_eV": 0.3, "onset_of_direct_absorption_at_10_per_μm_eV": 3.39, "direct_absorption_at_589_nm_per_μm": 0, "efficiency_of_an_ideal_solar_cell_0.5_μm_thick_by_direct_absorption_percent": 2.2}, "ground_state": {"method": "r²SCAN", "program": "dft", "energy_above_hull_meV_per_atom": 0, "magnetic_order": "antiferromagnetic"}, "notes_on_the_results": {"notes": ["Every transition is moved up by 1.31 eV, which makes the least direct gap 3.16 eV, as in HSE06. The band gap in HSE06 is 2.97 eV, and without phonons nothing is absorbed between the two.", "The transition across r²SCAN's least direct gap is forbidden or nearly so: its Kane energy 2|p|²/m is under 0.01 eV. The first transition at that point whose mean Kane energy is 1 eV or more lies 2.34 eV higher.", "The polarisations' onsets lie close together: their spread, from where one reaches 1 per μm to where all do, is 0.04 eV.", "Up to 10 eV, the mean ε₂, smoothed by 0.1 eV, has peaks of 14 at 3.5 eV, 5.8 at 6.5 eV and 6.0 at 8.5 eV.", "Sunlight (AM1.5G) offers 2.0 mA/cm² above the band gap of 2.97 eV, of which a film 500 nm thick on a mirror, with no reflection at its front, absorbs 0.9 by direct transitions. With only the radiative loss of a perfect absorber with that gap, a film's efficiency would be 2.2%.", "The remaining notes are on the crystal's structure and ground state.", "Without a U, the gap in r²SCAN of a compound with moments on an open d shell can be several times too narrow."]}, "run_times": {"this_property": ["HSE06 single point with band energies (24 atoms, 36 k-points, bands at 5 k-points, spin-polarised): 57 s on 16 vCPUs (Intel Xeon).", "r²SCAN single point with independent-particle optics (24 atoms, 189 k-points, 222 bands, k·p interpolation between the k-points, spin-polarised): 84 s on 16 vCPUs (Intel Xeon).", "r²SCAN single point with independent-particle optics (24 atoms, 189 k-points, 1 k-point for the optics, 84 empty bands, spin-polarised): 78 s on 16 vCPUs (Intel Xeon).", "Together these used 58 vCPU-minutes."]}}